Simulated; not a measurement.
{"formula": "C30H24Mo4N6Ni2O14", "space_group": "P-1", "property": "electric field gradients and quadrupole couplings", "method": {"name": "r²SCAN+rVV10", "program": "our DFT code", "known_error": "In our tests on 74 crystals, none a known magnet or with a U, 83 quadrupole couplings lay typically 10% from the measured ones, but small ones can be far off, and in four salts with nearly degenerate d orbitals Fe's Mössbauer splittings were mostly 1.6 to 3 times too large."}, "notes": ["The gradients are for atoms at rest. Vzz is the tensor's principal value of largest size. A coupling is the size of eQVzz/h, for the isotope's tabulated quadrupole moment Q (Stone, IAEA, INDC(NDS)-0833, 2021). A site's number counts its element's sites in the structure's order.", "The gradients are those of the magnetic state, whose order, uneven filling of the orbitals or slight distortion can give a site a gradient or an asymmetry that the structure's symmetry forbids. Where it makes a site's atoms differ, the largest is given. An NQR line leaves out the hyperfine field of that order, which would split it.", "Our tests had no ²H, and no ¹⁴N in a molecule. Where water or a CH₃, NH₃ or NH₄ group turns, a measured coupling is an average, and can be far smaller.", "The remaining notes are on the crystal's structure and ground state.", "Without a U, the gap in r²SCAN+rVV10 of a compound with moments on an open d shell can be several times too narrow.", "r²SCAN+rVV10 can choose the wrong magnetic order, or give one to a crystal that really has none."], "caution": "Some of these results are doubtful; see the notes after them.", "structure": {"cell": {"a": 7.085, "b": 10.976, "c": 11.191, "alpha": 98.16, "beta": 90.25, "gamma": 105.71}, "sites": [["N", "2i", 0.0023, 0.276, 0.297], ["N", "2i", 0.1848, 0.1874, 0.0081], ["N", "2i", 0.2219, 0.1634, 0.5477], ["H", "2i", 0.0421, 0.7291, 0.9713], ["H", "2i", 0.0408, 0.2566, 0.6423], ["H", "2i", 0.0764, 0.5919, 0.3699], ["H", "2i", 0.1871, 0.6125, 0.6751], ["H", "2i", 0.1639, 0.4911, 0.028], ["H", "2i", 0.212, 0.1772, 0.2711], ["H", "2i", 0.3041, 0.4529, 0.7142], ["H", "2i", 0.2948, 0.7277, 0.4803], ["H", "2i", 0.3407, 0.6661, 0.0182], ["H", "2i", 0.4321, 0.1232, 0.9921], ["H", "2i", 0.4269, 0.0825, 0.4655], ["H", "2i", 0.4911, 0.3671, 0.3152], ["Ni", "1a", 0, 0, 0], ["Ni", "1b", 0, 0, 0.5], ["Mo", "2i", 0.2537, 0.9086, 0.7259], ["Mo", "2i", 0.2568, 0.8967, 0.2243], ["C", "2i", 0.0334, 0.6101, 0.6754], ["C", "2i", 0.1147, 0.29, 0.0183], ["C", "2i", 0.114, 0.5025, 0.3507], ["C", "2i", 0.1901, 0.2655, 0.6163], ["C", "2i", 0.1888, 0.2712, 0.2938], ["C", "2i", 0.232, 0.4132, 0.0167], ["C", "2i", 0.3096, 0.4991, 0.3486], ["C", "2i", 0.3383, 0.3755, 0.6551], ["C", "2i", 0.3451, 0.3798, 0.3185], ["C", "2i", 0.3784, 0.2072, 0.9971], ["C", "2i", 0.4058, 0.1682, 0.5177], ["C", "2i", 0.4343, 0.435, 0.0024], ["C", "2i", 0.4384, 0.7246, 0.4498], ["C", "2i", 0.4704, 0.6166, 0.3803], ["C", "2i", 0.4944, 0.6728, 0.0065], ["O", "2i", 0.1181, 0.9558, 0.8457], ["O", "2i", 0.1359, 0.9641, 0.3415], ["O", "2i", 0.173, 0.9074, 0.5754], ["O", "2i", 0.1645, 0.7326, 0.2055], ["O", "2i", 0.2122, 0.9499, 0.089], ["O", "2i", 0.3872, 0.8022, 0.7471], ["O", "2i", 0.4748, 0.0616, 0.7403]], "relaxed_in": "r²SCAN+rVV10", "starting_structure": "a measured one from the Crystallography Open Database"}, "values": {"sites": {"N1": {"Vzz_1e21_V_per_m2": -6.51, "asymmetry": 0.19, "Vzz_axis": "at 59° to its shortest bond (to C)", "isotope": "14N", "quadrupole_coupling_size_MHz": 3.22, "highest_NQR_line_MHz": 2.57}, "N2": {"Vzz_1e21_V_per_m2": -6.86, "asymmetry": 0.23, "Vzz_axis": "at 58° to its shortest bond (to C)", "isotope": "14N", "quadrupole_coupling_size_MHz": 3.39, "highest_NQR_line_MHz": 2.74}, "N3": {"Vzz_1e21_V_per_m2": -6.76, "asymmetry": 0.22, "Vzz_axis": "at 59° to its shortest bond (to C)", "isotope": "14N", "quadrupole_coupling_size_MHz": 3.34, "highest_NQR_line_MHz": 2.69}, "H1": {"Vzz_1e21_V_per_m2": 2.83, "asymmetry": 0.07, "isotope": "2H", "quadrupole_coupling_size_MHz": 0.196, "highest_NQR_line_MHz": 0.15}, "H2": {"Vzz_1e21_V_per_m2": 2.79, "asymmetry": 0.07, "isotope": "2H", "quadrupole_coupling_size_MHz": 0.193, "highest_NQR_line_MHz": 0.148}, "H3": {"Vzz_1e21_V_per_m2": 2.95, "asymmetry": 0.08, "isotope": "2H", "quadrupole_coupling_size_MHz": 0.204, "highest_NQR_line_MHz": 0.157}, "H4": {"Vzz_1e21_V_per_m2": 2.84, "asymmetry": 0.06, "isotope": "2H", "quadrupole_coupling_size_MHz": 0.196, "highest_NQR_line_MHz": 0.15}, "H5": {"Vzz_1e21_V_per_m2": 2.9, "asymmetry": 0.09, "isotope": "2H", "quadrupole_coupling_size_MHz": 0.2, "highest_NQR_line_MHz": 0.155}, "H6": {"Vzz_1e21_V_per_m2": 2.79, "asymmetry": 0.07, "isotope": "2H", "quadrupole_coupling_size_MHz": 0.193, "highest_NQR_line_MHz": 0.148}, "H7": {"Vzz_1e21_V_per_m2": 2.9, "asymmetry": 0.06, "isotope": "2H", "quadrupole_coupling_size_MHz": 0.201, "highest_NQR_line_MHz": 0.154}, "H8": {"Vzz_1e21_V_per_m2": 2.84, "asymmetry": 0.06, "isotope": "2H", "quadrupole_coupling_size_MHz": 0.196, "highest_NQR_line_MHz": 0.15}, "H9": {"Vzz_1e21_V_per_m2": 2.9, "asymmetry": 0.09, "isotope": "2H", "quadrupole_coupling_size_MHz": 0.2, "highest_NQR_line_MHz": 0.155}, "H10": {"Vzz_1e21_V_per_m2": 2.8, "asymmetry": 0.07, "isotope": "2H", "quadrupole_coupling_size_MHz": 0.193, "highest_NQR_line_MHz": 0.148}, "H11": {"Vzz_1e21_V_per_m2": 2.84, "asymmetry": 0.06, "isotope": "2H", "quadrupole_coupling_size_MHz": 0.197, "highest_NQR_line_MHz": 0.15}, "H12": {"Vzz_1e21_V_per_m2": 2.87, "asymmetry": 0.05, "isotope": "2H", "quadrupole_coupling_size_MHz": 0.198, "highest_NQR_line_MHz": 0.151}, "Ni1": {"Vzz_1e21_V_per_m2": 2.11, "asymmetry": 0.68, "isotope": "61Ni", "quadrupole_coupling_size_MHz": 8.26, "highest_NQR_line_MHz": 4.44}, "Ni2": {"Vzz_1e21_V_per_m2": -6.37, "asymmetry": 0.47, "isotope": "61Ni", "quadrupole_coupling_size_MHz": 24.9, "highest_NQR_line_MHz": 12.9}, "Mo1": {"Vzz_1e21_V_per_m2": 15.0, "asymmetry": 0.21, "isotope": "95Mo", "quadrupole_coupling_size_MHz": 7.95, "highest_NQR_line_MHz": 2.37}, "Mo2": {"Vzz_1e21_V_per_m2": 1.19, "asymmetry": 0.27, "isotope": "95Mo", "quadrupole_coupling_size_MHz": 0.634, "highest_NQR_line_MHz": 0.188}, "C1": {"Vzz_1e21_V_per_m2": 2.95, "asymmetry": 0.85}, "C2": {"Vzz_1e21_V_per_m2": 3.04, "asymmetry": 0.76}, "C3": {"Vzz_1e21_V_per_m2": 2.98, "asymmetry": 0.08}, "C4": {"Vzz_1e21_V_per_m2": 3.2, "asymmetry": 0.81}, "C5": {"Vzz_1e21_V_per_m2": 3.22, "asymmetry": 0.86}, "C6": {"Vzz_1e21_V_per_m2": 2.61, "asymmetry": 0.1}, "C7": {"Vzz_1e21_V_per_m2": 3.42, "asymmetry": 0.31}, "C8": {"Vzz_1e21_V_per_m2": 2.68, "asymmetry": 0.17}, "C9": {"Vzz_1e21_V_per_m2": 3.07, "asymmetry": 0.12}, "C10": {"Vzz_1e21_V_per_m2": 3.27, "asymmetry": 0.76}, "C11": {"Vzz_1e21_V_per_m2": 3.24, "asymmetry": 0.77}, "C12": {"Vzz_1e21_V_per_m2": 3.24, "asymmetry": 0.41}, "C13": {"Vzz_1e21_V_per_m2": 2.9, "asymmetry": 0.09}, "C14": {"Vzz_1e21_V_per_m2": 3.33, "asymmetry": 0.33}, "C15": {"Vzz_1e21_V_per_m2": 2.82, "asymmetry": 0.08}, "O1": {"Vzz_1e21_V_per_m2": -5.17, "asymmetry": 0.61, "isotope": "17O", "quadrupole_coupling_size_MHz": 3.2, "highest_NQR_line_MHz": 0.902}, "O2": {"Vzz_1e21_V_per_m2": 3.42, "asymmetry": 0.72, "isotope": "17O", "quadrupole_coupling_size_MHz": 2.11, "highest_NQR_line_MHz": 0.586}, "O3": {"Vzz_1e21_V_per_m2": -3.73, "asymmetry": 0.97, "isotope": "17O", "quadrupole_coupling_size_MHz": 2.31, "highest_NQR_line_MHz": 0.613}, "O4": {"Vzz_1e21_V_per_m2": 1.76, "asymmetry": 0.62, "isotope": "17O", "quadrupole_coupling_size_MHz": 1.09, "highest_NQR_line_MHz": 0.307}, "O5": {"Vzz_1e21_V_per_m2": -3.5, "asymmetry": 0.7, "isotope": "17O", "quadrupole_coupling_size_MHz": 2.16, "highest_NQR_line_MHz": 0.602}, "O6": {"Vzz_1e21_V_per_m2": 3.6, "asymmetry": 0.93, "isotope": "17O", "quadrupole_coupling_size_MHz": 2.23, "highest_NQR_line_MHz": 0.596}, "O7": {"Vzz_1e21_V_per_m2": 4.76, "asymmetry": 0.07, "isotope": "17O", "quadrupole_coupling_size_MHz": 2.95, "highest_NQR_line_MHz": 0.883}}}, "ground_state": {"method": "r²SCAN+rVV10", "program": "our DFT code", "energy_above_hull_meV_per_atom": 188, "magnetic_order": "ferromagnetic", "kind_of_order_is_decided_in_this_method": false}, "notes_on_the_results": {"notes": ["By Löwdin's projections, N1's p orbital along the axis of Vzz holds 1.51 electrons, and the two across it 1.19 each on average; N2's p orbital along the axis of Vzz holds 1.55 electrons, and the two across it 1.18 each on average; N3's p orbital along the axis of Vzz holds 1.55 electrons, and the two across it 1.19 each on average. These counts move charge from anions to cations, so they compare only between sites with like neighbours, and to about 0.03 electron. In our tests such counts followed large changes of a gradient, but not always those of about 10%.", "The gradient at Ni1 and Ni2 is less sure than the known error says. In our repeats of gradients over 0.3 × 10²¹ V/m² that passed our other checks, our DFT code's and VASP's sizes differed by over a quarter at 17 of 48 sites of Ni and 12 of 44 of Ir, against 4% of all others.", "Where the asymmetry is near 1, Vzz's sign and axis say little.", "The remaining notes are on the crystal's structure and ground state.", "The magnetic order is undecided, since the lowest states are too close to rank with confidence."]}, "run_times": {"this_property": ["Our DFT code, r²SCAN+rVV10 single point with electric field gradients (80 atoms, 48 k-points, spin-polarised): 2.6 min on 16 vCPUs (AMD EPYC).", "Our DFT code, r²SCAN+rVV10 single point (80 atoms, 48 k-points, spin-polarised): 3.2 min on 16 vCPUs (AMD EPYC).", "Together these used 93 vCPU-minutes."]}}